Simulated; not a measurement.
{"formula": "K2PdP2", "space_group": "Cmcm", "property": "surface energy and band edges", "of": {"face": "(0 1 0)", "termination": "K, with 2 P at 1.36 Å beneath it as cut"}, "method": {"name": "r²SCAN+rVV10 on a slab, with HSE06 for the band edges that are marked so", "program": "dft", "known_error": "In our tests on ten faces, ionisation energies were on average 0.4 eV off in HSE06 and 0.8 in r²SCAN, and up to 1.1 and 1.7 too low (MgO), and seven faces' affinities 0.3 and 0.4 eV off on average, and up to 0.9 and 1.2; the surface energy is untested."}, "notes": ["The cut breaks 10.9 K–P (3.23 Å) bonds per nm², for the two new faces together.", "The slab is bare and stoichiometric. A learned potential (PET-OMat) chose its cut and starting positions, from which r²SCAN+rVV10 relaxed it, with its middle held. A reconstruction may have been missed."], "caution": "Some of these results are doubtful; see the notes after them.", "structure": {"cell": {"a": 6.281, "b": 14.015, "c": 5.838}, "sites": [["K", "4c", 0, 0.2098, 0.25], ["K", "4c", 0, 0.5797, 0.25], ["Pd", "4a", 0, 0, 0], ["P", "8g", 0.1726, 0.8876, 0.25]], "relaxed_in": "r²SCAN+rVV10", "starting_structure": "a calculated one from the Materials Project", "slab": {"atoms": 30, "thickness_A": 21.0, "surface_cell": {"a": 5.84, "b": 6.28, "gamma": 90.0}}}, "values": {"surface_energy_J_per_m2": 0.39, "ionisation_energy_eV": 1.73, "electron_affinity_eV": 0.65, "ionisation_energy_hse06_eV": 2.13, "electron_affinity_hse06_eV": 0.36, "gap_at_face_eV": 1.09, "tensile_surface_stress_averaged_over_directions_N_per_m": 0.4, "outer_atoms_move_out_from_slab_middle_A": {"K": -0.07}}, "ground_state": {"method": "r²SCAN+rVV10", "program": "dft", "energy_above_hull_meV_per_atom": 0, "magnetic_order": "none"}, "notes_on_the_results": {"notes": ["The ionisation energy lies outside the usual range, so it may be wrong.", "The remaining notes are on the crystal's structure and ground state.", "At its size, the gap in r²SCAN+rVV10 is typically 20 to 40% too narrow, by our tests, and can be under half the real one."]}, "run_times": {"this_property": ["The learned potential PET-OMat, first guess at the structure, which DFT may not use (10 atoms): 10 s on 4 vCPUs (AMD EPYC).", "The learned potential PET-OMat, screening and relaxations of candidate slabs, 3 runs (at most 128 atoms): from 67 s (1 face) to 6.9 min (14 faces) on 16 vCPUs (AMD EPYC), summing to 11 min.", "r²SCAN+rVV10 relaxation in a fixed cell, 7 runs (cell with vacuum): from 11 s (20 atoms, 9 k-points, 5 steps) to 82 s (50 atoms, 28 k-points, 7 steps) on 16 vCPUs (AMD EPYC), summing to 3.6 min.", "r²SCAN+rVV10 single point, 10 runs: from 7 s (20 atoms, 25 k-points, cell with vacuum) to 2.0 min (50 atoms, 50 k-points, cell with vacuum) on 16 vCPUs (AMD EPYC), summing to 6.6 min.", "r²SCAN+rVV10 single point, 4 runs: from 11 s (10 atoms, 5×5×5 k-mesh) to 20 s (20 atoms, 9 k-points, cell with vacuum) on 4 vCPUs (AMD EPYC), summing to 54 s.", "r²SCAN+rVV10 single point with band energies, 3 runs (cell with vacuum): from 30 s (30 atoms, 25 k-points, bands at 22 k-points) to 81 s (50 atoms, 50 k-points, bands at 18 k-points) on 16 vCPUs (AMD EPYC), summing to 2.7 min.", "r²SCAN+rVV10 single point with band energies, 2 runs (10 atoms, bands at 1 k-point): 7 s (36 k-points) and 9 s (75 k-points) on 4 vCPUs (AMD EPYC).", "HSE06 single point with band energies (10 atoms, 75 k-points, bands at 7 k-points): 18 s on 16 vCPUs (AMD EPYC).", "HSE06 single point, 2 runs (9 k-points, cell with vacuum): 22 s (20 atoms) and 55 s (30 atoms) on 16 vCPUs (AMD EPYC).", "Together these used 6.9 vCPU-hours.", "These runs were for 4 cuts of its faces together."]}}